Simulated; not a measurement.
{"material": "amorphous Hf₀.₇Ta₀.₃O₂.₁₅ on Ge", "family": "amorphous insulators on silicon, germanium and other cubic channels", "design": {"channel": "Ge", "host": "Hf", "guest": "Ta", "share": 0.3, "nitrogen": 0}, "what": "one periodic stack of amorphous Hf₀.₇Ta₀.₃O₂.₁₅ and Ge(001), with two interfaces", "formula": "Hf28Ta12Ge88O102", "method": "A stack is periodic, with two abrupt interfaces on Ge(001), and has no native oxide, interlayer, hydrogen or fixed charge. The insulator has just enough extra anions to take the electrons of the faces' cut bonds. The insulator was melted and quenched between the faces by the learned potential PET-MAD, with every mass set to 25 u, under restraints that keep the channel whole, its back bonds free of anions, the anions apart and the film unpolarised. Then r²SCAN relaxed it for up to about eight steps at one k-point, with the channel's inner planes held, and lined up the two sides by the potentials at their atoms. The insulator's edges are medians over 6 cells of the glass alone, which PET-MAD quenched and r²SCAN relaxed. They are from PBE0 with 1/ε∞ of exact exchange, in one snapshot of PET-MAD's zero-point and 300 K vibrations. The channel's edges are HSE06's at r²SCAN's lattice, with the valence edge raised as spin–orbit coupling raises r²SCAN's. The code is our DFT code, but for the channel's lattice and spin–orbit shift and the glass's ε∞, which are VASP's.", "check_against_measurements": {"summary": "This method failed its check, against internal photoemission from one group on 12 channels and photoemission from seven groups on silicon. Between channels, a change in the insulator's conduction edge over the channel's valence edge was 0.68 eV off (root mean square), where 0.5 was allowed and predicting no change gives 0.70. A change of insulator was 0.69 eV off for electrons, against 0.64, and 0.87 for holes, against 0.92. Without silica, both were about twice as far off as predicting no change. Against internal photoemission, the conduction edges of insulators other than silica lay 0.5 eV too low on silicon, on average, and 0.5 eV too high on germanium. Barriers for holes were 0.7 eV too high on average, and Al₂O₃'s and HfO₂'s on silicon 0.9 to 2.3 eV too high. Nine of the alloy channels weren't compared, SiGe among them. The channel's gap, which the barrier for electrons subtracts, is unchecked, as are the density, the permittivity and the bonds.", "properties": {}}, "caveats": ["The potential feels no long-range field, and it sets where the ions near the interface end up, and so the interface's dipole. Melting eight pairs again in r²SCAN moved their mean barriers by up to 0.7 eV, and the standard errors leave that out.", "A stack has a gap if r²SCAN gives it over 0.3 eV at its one k-point. The others are averaged in, and the mean is unsound if they are the majority.", "By our own rule, a cell is partly crystallised if its cations' strongest Bragg peak is over half a perfect crystal's. Glassy ones have 0.15 to 0.4 of it, and some lie between.", "The hybrid's gaps of these glasses can miss those of real films by about 2 eV either way. Silica's is 9.9 eV against a measured 8.9 (Afanas'ev and Stesmans, 2000)."], "against_photoemission": "This very pair wasn't compared. In the check's HfO₂ on Ge, the insulator's conduction edge over the channel's valence edge is 0.52 eV above one group's measured value, and the barrier for holes is within 0.1 eV of what follows from that group's gap of the insulator. This design may miss by another amount.", "this_stack": {"electron_barrier_ev": 2.254, "hole_barrier_ev": 2.89, "r2scan_gap_at_one_k_point_ev": 0.908}, "mean_of_all_stacks": {"electron_barrier_ev": 2.142, "hole_barrier_ev": 2.997, "percent_with_a_gap": 100.0}, "partly_crystallised": false, "strongest_bragg_peak_of_the_cations": 0.24, "mean_atom_of_the_channel_faces": {"bonds_to_insulator_anions": 2.0, "bonds_to_insulator_cations": 0.0, "bonds_along_the_face": 0.0, "share_with_under_four_bonds": 0.0}, "largest_force_left_ev_angstrom": 0.225, "quench_ps": 14.1, "structure_from_learned_potential": {"lattice_angstrom": [[11.361, 0.0, 0.0], [0.0, 11.361, 0.0], [0.0, 0.0, 33.004]], "sites_fractional": [["Ge", 0.983, 0.9632, 0.4339], ["Ge", 0.2801, 0.2765, 0.4277], ["Ge", 0.9892, 0.4757, 0.4318], ["Ge", 0.2774, 0.7824, 0.4369], ["Ge", 0.4781, 0.9919, 0.429], ["Ge", 0.7685, 0.2684, 0.4301], ["Ge", 0.4812, 0.4861, 0.4258], ["Ge", 0.7639, 0.7643, 0.4354], ["Ge", 0.1266, 0.3721, 0.3871], ["Ge", 0.3797, 0.1329, 0.3845], ["Ge", 0.1227, 0.8634, 0.3892], ["Ge", 0.3723, 0.6356, 0.3885], ["Ge", 0.6267, 0.3757, 0.3862], ["Ge", 0.8791, 0.1168, 0.3916], ["Ge", 0.6194, 0.8691, 0.3899], ["Ge", 0.8754, 0.6233, 0.3913], ["Ge", 0.9996, 0.2447, 0.3459], ["Ge", 0.2472, 0.9993, 0.3462], ["Ge", 0.9989, 0.7436, 0.3453], ["Ge", 0.2479, 0.5054, 0.3456], ["Ge", 0.5059, 0.2518, 0.3427], ["Ge", 0.7471, 0.999, 0.3472], ["Ge", 0.5012, 0.7483, 0.3442], ["Ge", 0.7515, 0.5034, 0.3454], ["Ge", 0.125, 0.125, 0.3012], ["Ge", 0.375, 0.375, 0.3012], ["Ge", 0.125, 0.625, 0.3012], ["Ge", 0.375, 0.875, 0.3012], ["Ge", 0.625, 0.125, 0.3012], ["Ge", 0.875, 0.375, 0.3012], ["Ge", 0.625, 0.625, 0.3012], ["Ge", 0.875, 0.875, 0.3012], ["Ge", 0.0, 0.0, 0.2582], ["Ge", 0.25, 0.25, 0.2582], ["Ge", 0.0, 0.5, 0.2582], ["Ge", 0.25, 0.75, 0.2582], ["Ge", 0.5, 0.0, 0.2582], ["Ge", 0.75, 0.25, 0.2582], ["Ge", 0.5, 0.5, 0.2582], ["Ge", 0.75, 0.75, 0.2582], ["Ge", 0.125, 0.375, 0.2151], ["Ge", 0.375, 0.125, 0.2151], ["Ge", 0.125, 0.875, 0.2151], ["Ge", 0.375, 0.625, 0.2151], ["Ge", 0.625, 0.375, 0.2151], ["Ge", 0.875, 0.125, 0.2151], ["Ge", 0.625, 0.875, 0.2151], ["Ge", 0.875, 0.625, 0.2151], ["Ge", 0.0, 0.25, 0.1721], ["Ge", 0.25, 0.0, 0.1721], ["Ge", 0.0, 0.75, 0.1721], ["Ge", 0.25, 0.5, 0.1721], ["Ge", 0.5, 0.25, 0.1721], ["Ge", 0.75, 0.0, 0.1721], ["Ge", 0.5, 0.75, 0.1721], ["Ge", 0.75, 0.5, 0.1721], ["Ge", 0.125, 0.125, 0.1291], ["Ge", 0.375, 0.375, 0.1291], ["Ge", 0.125, 0.625, 0.1291], ["Ge", 0.375, 0.875, 0.1291], ["Ge", 0.625, 0.125, 0.1291], ["Ge", 0.875, 0.375, 0.1291], ["Ge", 0.625, 0.625, 0.1291], ["Ge", 0.875, 0.875, 0.1291], ["Ge", 0.9979, 0.0, 0.0873], ["Ge", 0.2555, 0.2498, 0.0843], ["Ge", 0.9976, 0.5025, 0.0845], ["Ge", 0.2553, 0.7495, 0.0868], ["Ge", 0.4945, 0.0022, 0.0846], ["Ge", 0.7516, 0.2533, 0.0855], ["Ge", 0.501, 0.4986, 0.0842], ["Ge", 0.7447, 0.7576, 0.0863], ["Ge", 0.1342, 0.3814, 0.0431], ["Ge", 0.3815, 0.1296, 0.0377], ["Ge", 0.1311, 0.8804, 0.0476], ["Ge", 0.3811, 0.6312, 0.0423], ["Ge", 0.6354, 0.3812, 0.0406], ["Ge", 0.8749, 0.1237, 0.0442], ["Ge", 0.616, 0.8755, 0.0423], ["Ge", 0.8734, 0.641, 0.0439], ["Ge", 0.027, 0.2292, 0.0062], ["Ge", 0.2259, 0.0173, 0.0009], ["Ge", 0.0208, 0.7499, 0.004], ["Ge", 0.232, 0.5353, 0.0009], ["Ge", 0.5357, 0.2368, 0.9969], ["Ge", 0.728, 0.0178, 0.003], ["Ge", 0.518, 0.7333, 0.9955], ["Ge", 0.7393, 0.537, 0.9991], ["O", 0.014, 0.9139, 0.8881], ["Hf", 0.3266, 0.7445, 0.5437], ["O", 0.8274, 0.7238, 0.9051], ["O", 0.5588, 0.5575, 0.4636], ["Ta", 0.2669, 0.6051, 0.7974], ["O", 0.9542, 0.2521, 0.8106], ["Ta", 0.8685, 0.873, 0.9176], ["Hf", 0.1797, 0.4131, 0.7112], ["Hf", 0.8023, 0.9649, 0.8212], ["O", 0.8835, 0.4646, 0.7693], ["O", 0.3622, 0.0988, 0.838], ["O", 0.8978, 0.9351, 0.6759], ["O", 0.7182, 0.2398, 0.4789], ["O", 0.9805, 0.7138, 0.5171], ["Hf", 0.7067, 0.6307, 0.8664], ["O", 0.1962, 0.2738, 0.6016], ["Hf", 0.2296, 0.0504, 0.5006], ["O", 0.3666, 0.6587, 0.8782], ["O", 0.5004, 0.9914, 0.9025], ["Hf", 0.0953, 0.9615, 0.5795], ["O", 0.1886, 0.5474, 0.7527], ["O", 0.3809, 0.3826, 0.4473], ["O", 0.1035, 0.6216, 0.9923], ["O", 0.0562, 0.3727, 0.5394], ["Ta", 0.0538, 0.2502, 0.5747], ["O", 0.1663, 0.6998, 0.9137], ["Ta", 0.9171, 0.9345, 0.735], ["Ta", 0.9441, 0.4172, 0.9269], ["Hf", 0.3726, 0.6182, 0.6735], ["O", 0.079, 0.9941, 0.4725], ["O", 0.9408, 0.7803, 0.7469], ["O", 0.6225, 0.1123, 0.5736], ["Hf", 0.5412, 0.0147, 0.531], ["O", 0.3135, 0.768, 0.6928], ["Ta", 0.8567, 0.3845, 0.824], ["Hf", 0.9458, 0.4786, 0.6431], ["O", 0.1939, 0.0614, 0.7785], ["O", 0.4854, 0.8624, 0.5581], ["O", 0.8508, 0.271, 0.707], ["O", 0.4091, 0.0102, 0.7612], ["O", 0.6396, 0.1288, 0.9803], ["O", 0.8686, 0.2217, 0.5542], ["O", 0.4969, 0.3143, 0.9536], ["Hf", 0.1379, 0.666, 0.6154], ["O", 0.6865, 0.7144, 0.5592], ["O", 0.3549, 0.4513, 0.702], ["Hf", 0.453, 0.8155, 0.8916], ["O", 0.2712, 0.7694, 0.7937], ["O", 0.2892, 0.7221, 0.4848], ["O", 0.8817, 0.7564, 0.5878], ["O", 0.4993, 0.5959, 0.7184], ["O", 0.5574, 0.2226, 0.8699], ["Hf", 0.3298, 0.8966, 0.6524], ["Hf", 0.5973, 0.7962, 0.6036], ["O", 0.7657, 0.6108, 0.7285], ["O", 0.9562, 0.0054, 0.7904], ["O", 0.4236, 0.2645, 0.7521], ["O", 0.0738, 0.5248, 0.4733], ["O", 0.0051, 0.8296, 0.9573], ["Hf", 0.918, 0.1608, 0.6633], ["O", 0.8778, 0.375, 0.4536], ["O", 0.2371, 0.9357, 0.9554], ["O", 0.2286, 0.1971, 0.4684], ["Hf", 0.6336, 0.6914, 0.7001], ["O", 0.7857, 0.4751, 0.6642], ["O", 0.8697, 0.8695, 0.4568], ["O", 0.3017, 0.7521, 0.611], ["O", 0.522, 0.6789, 0.6452], ["O", 0.8224, 0.7994, 0.8196], ["O", 0.6752, 0.6275, 0.8065], ["Ta", 0.1532, 0.8582, 0.9131], ["O", 0.1237, 0.1256, 0.984], ["O", 0.7671, 0.9593, 0.7528], ["O", 0.4516, 0.7863, 0.9525], ["O", 0.6438, 0.3951, 0.7325], ["O", 0.7946, 0.9783, 0.8804], ["O", 0.0734, 0.8355, 0.6234], ["Hf", 0.4756, 0.4299, 0.7469], ["O", 0.7238, 0.9535, 0.5301], ["O", 0.4966, 0.9249, 0.6389], ["O", 0.9965, 0.0921, 0.6118], ["O", 0.8674, 0.5555, 0.8395], ["Hf", 0.2973, 0.1722, 0.6372], ["O", 0.121, 0.1188, 0.5449], ["O", 0.2421, 0.0136, 0.6148], ["O", 0.2926, 0.516, 0.953], ["O", 0.2094, 0.5537, 0.6549], ["O", 0.7886, 0.9334, 0.9635], ["O", 0.0002, 0.0905, 0.7178], ["Hf", 0.8297, 0.806, 0.5298], ["O", 0.0862, 0.4762, 0.9118], ["Hf", 0.5984, 0.0782, 0.6398], ["Hf", 0.5807, 0.9904, 0.7487], ["Hf", 0.6098, 0.592, 0.5196], ["Hf", 0.3101, 0.939, 0.8106], ["O", 0.5635, 0.0234, 0.4708], ["Hf", 0.3045, 0.1498, 0.7374], ["Ta", 0.7976, 0.4229, 0.7197], ["O", 0.6076, 0.7615, 0.8815], ["O", 0.8751, 0.509, 0.5245], ["Ta", 0.5131, 0.0691, 0.8542], ["O", 0.0174, 0.5449, 0.5916], ["O", 0.4067, 0.5173, 0.7939], ["O", 0.0131, 0.4418, 0.6959], ["O", 0.1836, 0.636, 0.5557], ["O", 0.659, 0.4323, 0.5353], ["O", 0.7372, 0.74, 0.6526], ["O", 0.4658, 0.1883, 0.6333], ["Hf", 0.7994, 0.0595, 0.574], ["O", 0.2137, 0.897, 0.54], ["O", 0.2343, 0.2527, 0.6861], ["Ta", 0.8921, 0.7916, 0.6405], ["O", 0.6287, 0.6304, 0.9791], ["O", 0.7273, 0.7143, 0.4849], ["O", 0.9329, 0.9482, 0.5534], ["O", 0.2602, 0.891, 0.8712], ["O", 0.5858, 0.8315, 0.7275], ["O", 0.3829, 0.0794, 0.5268], ["O", 0.3512, 0.4174, 0.8826], ["O", 0.6375, 0.0376, 0.8103], ["Ta", 0.0314, 0.5625, 0.5283], ["Hf", 0.8324, 0.6494, 0.7853], ["O", 0.7699, 0.1402, 0.6351], ["O", 0.3183, 0.0457, 0.6867], ["O", 0.4586, 0.6287, 0.5449], ["O", 0.8737, 0.351, 0.8827], ["O", 0.6257, 0.4935, 0.8895], ["O", 0.9773, 0.6594, 0.6578], ["O", 0.466, 0.8951, 0.8322], ["O", 0.9686, 0.3063, 0.6272], ["O", 0.7152, 0.9308, 0.6126], ["Hf", 0.0481, 0.1599, 0.7729], ["Ta", 0.2543, 0.5486, 0.8963], ["O", 0.1629, 0.2837, 0.755], ["Hf", 0.8001, 0.3496, 0.5179], ["O", 0.8288, 0.5038, 0.9556], ["O", 0.9673, 0.2899, 0.9609], ["O", 0.712, 0.3426, 0.8152], ["Hf", 0.5113, 0.3679, 0.8971], ["O", 0.3411, 0.929, 0.4509], ["O", 0.6047, 0.0813, 0.7001], ["O", 0.1791, 0.5533, 0.8411]]}, "structure_after_r2scan": {"lattice_angstrom": [[11.361, 0.0, 0.0], [0.0, 11.361, 0.0], [0.0, 0.0, 33.004]], "sites_fractional": [["Ge", 0.9763, 0.9658, 0.4316], ["Ge", 0.2748, 0.2778, 0.4257], ["Ge", 0.9862, 0.4776, 0.4307], ["Ge", 0.2745, 0.7843, 0.4344], ["Ge", 0.4739, 0.9939, 0.4266], ["Ge", 0.766, 0.2708, 0.4298], ["Ge", 0.4788, 0.484, 0.4253], ["Ge", 0.7573, 0.7679, 0.4326], ["Ge", 0.1232, 0.3754, 0.3862], ["Ge", 0.3752, 0.1345, 0.3835], ["Ge", 0.1174, 0.8651, 0.3886], ["Ge", 0.373, 0.6362, 0.3884], ["Ge", 0.6244, 0.3756, 0.386], ["Ge", 0.8753, 0.1211, 0.3912], ["Ge", 0.6148, 0.8717, 0.3883], ["Ge", 0.8729, 0.6259, 0.3912], ["Ge", 0.9984, 0.2455, 0.3449], ["Ge", 0.2456, 0.9981, 0.3453], ["Ge", 0.9978, 0.7431, 0.3442], ["Ge", 0.2484, 0.5061, 0.3449], ["Ge", 0.5048, 0.2513, 0.342], ["Ge", 0.7467, 0.0, 0.3462], ["Ge", 0.5, 0.7474, 0.343], ["Ge", 0.7509, 0.5026, 0.3449], ["Ge", 0.125, 0.125, 0.3012], ["Ge", 0.375, 0.375, 0.3012], ["Ge", 0.125, 0.625, 0.3012], ["Ge", 0.375, 0.875, 0.3012], ["Ge", 0.625, 0.125, 0.3012], ["Ge", 0.875, 0.375, 0.3012], ["Ge", 0.625, 0.625, 0.3012], ["Ge", 0.875, 0.875, 0.3012], ["Ge", 0.0, 0.0, 0.2582], ["Ge", 0.25, 0.25, 0.2582], ["Ge", 0.0, 0.5, 0.2582], ["Ge", 0.25, 0.75, 0.2582], ["Ge", 0.5, 0.0, 0.2582], ["Ge", 0.75, 0.25, 0.2582], ["Ge", 0.5, 0.5, 0.2582], ["Ge", 0.75, 0.75, 0.2582], ["Ge", 0.125, 0.375, 0.2151], ["Ge", 0.375, 0.125, 0.2151], ["Ge", 0.125, 0.875, 0.2151], ["Ge", 0.375, 0.625, 0.2151], ["Ge", 0.625, 0.375, 0.2151], ["Ge", 0.875, 0.125, 0.2151], ["Ge", 0.625, 0.875, 0.2151], ["Ge", 0.875, 0.625, 0.2151], ["Ge", 0.0, 0.25, 0.1721], ["Ge", 0.25, 0.0, 0.1721], ["Ge", 0.0, 0.75, 0.1721], ["Ge", 0.25, 0.5, 0.1721], ["Ge", 0.5, 0.25, 0.1721], ["Ge", 0.75, 0.0, 0.1721], ["Ge", 0.5, 0.75, 0.1721], ["Ge", 0.75, 0.5, 0.1721], ["Ge", 0.125, 0.125, 0.1291], ["Ge", 0.375, 0.375, 0.1291], ["Ge", 0.125, 0.625, 0.1291], ["Ge", 0.375, 0.875, 0.1291], ["Ge", 0.625, 0.125, 0.1291], ["Ge", 0.875, 0.375, 0.1291], ["Ge", 0.625, 0.625, 0.1291], ["Ge", 0.875, 0.875, 0.1291], ["Ge", 0.998, 0.9993, 0.0879], ["Ge", 0.2542, 0.2495, 0.0843], ["Ge", 0.9974, 0.5019, 0.0849], ["Ge", 0.2551, 0.7492, 0.0871], ["Ge", 0.4948, 0.0006, 0.0843], ["Ge", 0.7519, 0.2519, 0.086], ["Ge", 0.5013, 0.4979, 0.0849], ["Ge", 0.7432, 0.7571, 0.0861], ["Ge", 0.1288, 0.3778, 0.0425], ["Ge", 0.3799, 0.1282, 0.0373], ["Ge", 0.1281, 0.8776, 0.0476], ["Ge", 0.3789, 0.6275, 0.0424], ["Ge", 0.6334, 0.3783, 0.041], ["Ge", 0.8723, 0.1192, 0.0444], ["Ge", 0.612, 0.8708, 0.0404], ["Ge", 0.8708, 0.6375, 0.0441], ["Ge", 0.0219, 0.224, 0.0065], ["Ge", 0.223, 0.015, 0.0018], ["Ge", 0.0185, 0.7449, 0.0047], ["Ge", 0.2293, 0.5304, 0.002], ["Ge", 0.5364, 0.2342, 0.9973], ["Ge", 0.7272, 0.0136, 0.0028], ["Ge", 0.5113, 0.7255, 0.9934], ["Ge", 0.7356, 0.5336, 0.0001], ["O", 0.0088, 0.9022, 0.888], ["Hf", 0.3184, 0.7431, 0.5414], ["O", 0.8148, 0.7187, 0.9036], ["O", 0.5567, 0.5457, 0.4649], ["Ta", 0.2547, 0.5988, 0.8053], ["O", 0.9226, 0.2353, 0.8077], ["Ta", 0.8618, 0.8662, 0.9161], ["Hf", 0.1563, 0.406, 0.7197], ["Hf", 0.7843, 0.95, 0.8188], ["O", 0.8587, 0.4496, 0.767], ["O", 0.347, 0.0884, 0.8373], ["O", 0.8809, 0.9267, 0.6737], ["O", 0.7215, 0.243, 0.4794], ["O", 0.9732, 0.7217, 0.5072], ["Hf", 0.698, 0.6249, 0.8632], ["O", 0.1716, 0.2768, 0.5998], ["Hf", 0.2186, 0.0549, 0.4988], ["O", 0.344, 0.6461, 0.8661], ["O", 0.4858, 0.9728, 0.9005], ["Hf", 0.0856, 0.9629, 0.5766], ["O", 0.1652, 0.5338, 0.7631], ["O", 0.3753, 0.3826, 0.4457], ["O", 0.1023, 0.6182, 0.9935], ["O", 0.9987, 0.3627, 0.5359], ["Ta", 0.0267, 0.2458, 0.5742], ["O", 0.1779, 0.6952, 0.9169], ["Ta", 0.8982, 0.9207, 0.7318], ["Ta", 0.9386, 0.4081, 0.9282], ["Hf", 0.3515, 0.62, 0.6691], ["O", 0.0707, 0.9957, 0.4708], ["O", 0.9182, 0.7665, 0.7443], ["O", 0.6042, 0.0948, 0.5766], ["Hf", 0.5278, 0.0133, 0.5287], ["O", 0.3052, 0.7727, 0.689], ["Ta", 0.8395, 0.3754, 0.8233], ["Hf", 0.9364, 0.479, 0.6421], ["O", 0.1755, 0.0477, 0.778], ["O", 0.4731, 0.861, 0.5545], ["O", 0.834, 0.2628, 0.7053], ["O", 0.3911, 0.0036, 0.76], ["O", 0.6404, 0.1266, 0.9806], ["O", 0.8464, 0.2132, 0.5553], ["O", 0.504, 0.3114, 0.953], ["Hf", 0.1152, 0.6717, 0.6101], ["O", 0.6813, 0.7153, 0.5562], ["O", 0.3185, 0.4624, 0.7037], ["Hf", 0.4361, 0.8002, 0.8881], ["O", 0.2429, 0.7608, 0.7956], ["O", 0.2898, 0.7236, 0.4824], ["O", 0.8892, 0.7363, 0.5795], ["O", 0.4911, 0.578, 0.7087], ["O", 0.5447, 0.2061, 0.8704], ["Hf", 0.3237, 0.9, 0.6481], ["Hf", 0.5878, 0.7921, 0.5994], ["O", 0.7452, 0.5988, 0.7249], ["O", 0.9384, 0.986, 0.7886], ["O", 0.3944, 0.2675, 0.7491], ["O", 0.0673, 0.5172, 0.4745], ["O", 0.9999, 0.8189, 0.957], ["Hf", 0.9002, 0.1529, 0.6624], ["O", 0.8748, 0.3783, 0.4512], ["O", 0.2326, 0.933, 0.9561], ["O", 0.2208, 0.1999, 0.4666], ["Hf", 0.6201, 0.6839, 0.6938], ["O", 0.7741, 0.4637, 0.6612], ["O", 0.8583, 0.8773, 0.4539], ["O", 0.2819, 0.7634, 0.6071], ["O", 0.5015, 0.6849, 0.64], ["O", 0.7996, 0.7844, 0.8179], ["O", 0.66, 0.6129, 0.8035], ["Ta", 0.1477, 0.8519, 0.9152], ["O", 0.1201, 0.1215, 0.9847], ["O", 0.7485, 0.9493, 0.75], ["O", 0.4408, 0.7612, 0.9485], ["O", 0.621, 0.3809, 0.7297], ["O", 0.7873, 0.967, 0.8778], ["O", 0.0521, 0.842, 0.6207], ["Hf", 0.4535, 0.4308, 0.7438], ["O", 0.7111, 0.9543, 0.5279], ["O", 0.4928, 0.9326, 0.6339], ["O", 0.978, 0.0904, 0.6093], ["O", 0.8573, 0.5484, 0.8358], ["Hf", 0.2732, 0.1802, 0.6371], ["O", 0.1047, 0.1214, 0.5429], ["O", 0.2267, 0.0195, 0.6137], ["O", 0.2907, 0.5099, 0.9541], ["O", 0.1945, 0.5656, 0.6476], ["O", 0.7858, 0.9322, 0.9619], ["O", 0.9817, 0.081, 0.717], ["Hf", 0.8212, 0.8074, 0.5257], ["O", 0.0835, 0.4695, 0.9175], ["Hf", 0.5708, 0.0944, 0.6401], ["Hf", 0.5623, 0.9785, 0.7466], ["Hf", 0.6094, 0.5844, 0.5198], ["Hf", 0.2908, 0.9302, 0.8098], ["O", 0.5553, 0.0285, 0.469], ["Hf", 0.285, 0.1418, 0.7368], ["Ta", 0.7734, 0.4135, 0.7168], ["O", 0.5907, 0.7499, 0.8767], ["O", 0.8503, 0.5307, 0.5184], ["Ta", 0.4978, 0.0552, 0.8529], ["O", 0.0072, 0.5339, 0.5879], ["O", 0.394, 0.5179, 0.7915], ["O", 0.0035, 0.443, 0.6952], ["O", 0.1659, 0.6439, 0.5515], ["O", 0.6601, 0.4269, 0.5381], ["O", 0.7236, 0.7206, 0.646], ["O", 0.4421, 0.2062, 0.6338], ["Hf", 0.7855, 0.0525, 0.5732], ["O", 0.2051, 0.8998, 0.5376], ["O", 0.2102, 0.2515, 0.6873], ["Ta", 0.8711, 0.7946, 0.6312], ["O", 0.6255, 0.6248, 0.9788], ["O", 0.7149, 0.7194, 0.4815], ["O", 0.9222, 0.9463, 0.551], ["O", 0.2495, 0.8848, 0.8716], ["O", 0.5688, 0.823, 0.7218], ["O", 0.3719, 0.0822, 0.5257], ["O", 0.3523, 0.4129, 0.8849], ["O", 0.6199, 0.0243, 0.8085], ["Ta", 0.0088, 0.5729, 0.5254], ["Hf", 0.8153, 0.6359, 0.7814], ["O", 0.7502, 0.1266, 0.6356], ["O", 0.307, 0.0467, 0.6842], ["O", 0.4563, 0.63, 0.5447], ["O", 0.8748, 0.3491, 0.8816], ["O", 0.6237, 0.488, 0.8891], ["O", 0.9557, 0.6596, 0.6518], ["O", 0.4481, 0.8832, 0.8293], ["O", 0.9485, 0.3012, 0.6273], ["O", 0.7362, 0.9018, 0.6078], ["Hf", 0.0257, 0.1418, 0.7731], ["Ta", 0.2457, 0.5373, 0.8977], ["O", 0.1402, 0.2678, 0.7577], ["Hf", 0.8049, 0.3527, 0.5179], ["O", 0.8262, 0.4963, 0.9572], ["O", 0.958, 0.2765, 0.9604], ["O", 0.6912, 0.3418, 0.8199], ["Hf", 0.513, 0.3586, 0.8962], ["O", 0.3362, 0.9308, 0.4478], ["O", 0.5791, 0.0795, 0.7005], ["O", 0.1605, 0.5294, 0.8458]]}, "definitions": "The barrier for holes is the channel's valence edge less the insulator's, and that for electrons is the insulator's conduction edge less the channel's. By our own rule, the glass's valence edge passes over one filled level for every 20 anions, which in oxides usually puts it 0.2 to 0.7 eV under the highest, and with nitrogen can put it further. Its conduction edge passes over up to as many empty levels that are spread over fewer than ten atoms.", "run_times": ["r²SCAN and HSE06 on the channel's crystal in our DFT code (8 atoms): 44 s on 16 vCPUs (Intel Xeon).", "melt, quench and vibrations of the glass with PET-MAD, 6 runs (104 atoms): 1,465 to 3,469 s each on 4 vCPUs (AMD EPYC, Intel Xeon).", "r²SCAN relaxation of the glass in our DFT code, 6 runs (104 atoms): 164 to 480 s each on 16 vCPUs (AMD EPYC).", "levels of the glass in our DFT code, once with HSE06 and twice with dielectric-dependent PBE0, 6 runs (104 atoms): 425 to 805 s each on 16 vCPUs (AMD EPYC, Intel Xeon).", "melt and quench of the insulator on the channel with PET-MAD, 10 runs (230 atoms): 439 to 1,492 s each on 16 vCPUs (AMD EPYC, Intel Xeon).", "r²SCAN relaxation of the stack in our DFT code, 10 runs (230 atoms): 470 to 697 s each on 16 vCPUs (AMD EPYC, Intel Xeon)."]}